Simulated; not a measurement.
{"formula": "RbAuTe", "space_group": "P6_3/mmc", "property": "electric field gradients and quadrupole couplings", "method": {"name": "r²SCAN+rVV10", "program": "dft", "known_error": "These runs use's own PAW data, which differ from the ground state's."}, "notes": ["The gradients are for atoms at rest. Vzz is the tensor's principal value of largest size. A coupling is the size of eQVzz/h, for the isotope's tabulated quadrupole moment Q (Stone, IAEA, INDC(NDS)-0833, 2021).", "Spin–orbit coupling is left out, which can move the gradients at and beside Au and Te. In our tests it moved some heavy elements' by next to nothing, and Bi's in Bi₂Se₃ by over half.", "The remaining notes are on the crystal's structure and ground state.", "The measured crystal that matches it was made under high pressure, and may be only metastable at normal pressure."], "caution": "Some of these results are doubtful; see the notes after them.", "values": {"sites": {"Rb": {"Vzz_1e21_V_per_m2": -1.84, "asymmetry": 0.0, "isotope": "87Rb", "quadrupole_coupling_size_MHz": 5.93, "highest_NQR_line_MHz": 2.97}, "Au": {"Vzz_1e21_V_per_m2": 40.1, "asymmetry": 0.0, "Vzz_axis": "along c", "isotope": "197Au", "quadrupole_coupling_size_MHz": 531, "highest_NQR_line_MHz": 265}, "Te": {"Vzz_1e21_V_per_m2": -39.8, "asymmetry": 0.0}}}, "structure": {"cell": {"a": 4.713, "c": 10.223}, "sites": [["Rb", "2a", 0, 0, 0], ["Au", "2c", "1/3", "2/3", 0.25], ["Te", "2d", "1/3", "2/3", 0.75]], "relaxed_in": "r²SCAN+rVV10", "starting_structure": "a measured one from the Crystallography Open Database"}, "ground_state": {"method": "r²SCAN+rVV10", "program": "dft", "energy_above_hull_meV_per_atom": 0, "magnetic_order": "none"}, "notes_on_the_results": {"notes": ["By Löwdin's projections in the DFT code, Au's d orbitals hold 9.82 electrons, and dxy + dx²−y² − (dxz + dyz)/2 − dz² is −0.04, with z along the axis of Vzz. These counts move charge from anions to cations, so they compare only between sites with like neighbours, and to about 0.03 electron. A positive imbalance makes Vzz more positive, but uneven p orbitals, which aren't counted, often outweigh it.", "The gradient at Au is less sure than the known error says. Those of linear gold(I) were 11 to 38% too small, and those of square-planar gold(III) up to 1.9 mm/s off, most of all where the measured one is near zero.", "At Rb and Te, a coarser mesh of k-points may change the gradient by up to a quarter, or by 0.04 × 10²¹ V/m² where it is small.", "The remaining notes are on the crystal's structure and ground state.", "The ground state's bands, in r²SCAN+rVV10, touch or overlap only slightly, and that functional can close a real gap."]}, "run_times": {"this_property": ["r²SCAN+rVV10 single point with electric field gradients (6 atoms, 2,312 k-points): 61 s on 4 vCPUs (Intel Xeon).", "r²SCAN+rVV10 single point with electric field gradients on a coarser k-mesh as a check (6 atoms, 1,372 k-points): 42 s on 4 vCPUs (Intel Xeon).", "r²SCAN+rVV10 single point (6 atoms, 605 k-points): 17 s on 4 vCPUs (AMD EPYC).", "Together these used 8.0 vCPU-minutes."]}}